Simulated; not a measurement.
{"formula": "AgCd2PuO6", "space_group": "R3", "property": "effective masses", "method": {"name": "r²SCAN without spin–orbit coupling or phonons, as the bare bands' conductivity masses, averaged over each edge's carriers at 300 K", "program": "The DFT code and BoltzTraP2 26.3.1"}, "notes": ["A carrier's mass is the harmonic mean over directions.", "The distance to the next band is the least at one k-point, among the states within 0.1 eV of the edge.", "The moments are held in their order, which a real crystal may have lost at 300 K. Another order, even of nearly the same energy, can halve or double a heavy mass.", "Values are capped at 50 mₑ. A heavier mass is only rough, and the interpolation's noise can make it far too light.", "In reality an actinide's 5f bands are much changed by spin–orbit coupling and by correlation, which are left out, so the figures for any edge that is made of them are only a rough guide.", "The remaining notes are on the crystal's structure and ground state.", "A partly filled 5f shell has several states in r²SCAN, and a calculation can end in one that is up to 0.1 eV per atom above the lowest, with another gap and another ranking of the magnetic orders.", "r²SCAN puts the filled 5f levels of plutonium too high and the empty ones too low, so the real gap may be much wider than r²SCAN's, as it was by 1.5 to 2 eV in our tests of three dioxides.", "r²SCAN can choose the wrong magnetic order, or give one to a crystal that really has none."], "caution": "Some of these results are doubtful; see the notes after them.", "structure": {"cell": {"a": 5.673, "c": 15.059}, "sites": [["Ag", "3a", 0, 0, 0], ["Cd", "3a", 0, 0, 0.2089], ["Cd", "3a", 0, 0, 0.7223], ["Pu", "3a", 0, 0, 0.5119], ["O", "9b", 0.007, 0.7239, 0.595], ["O", "9b", 0.0436, 0.3525, 0.1064]], "relaxed_in": "r²SCAN", "starting_structure": "a calculated one from the Alexandria database"}, "values": {"electron_mass_mₑ": 3.2, "electron_masses_by_direction_mₑ": {"in the ab plane": 2.1, "along c": "over 50"}, "electron_density_of_states_mass_mₑ": 3.7, "effective_density_of_conduction_states_at_300_K_per_cm3": 1.8e+20, "distance_to_the_next_conduction_band_of_its_spin_eV": 0.27, "hole_mass_mₑ": 4.6, "hole_masses_by_direction_mₑ": {"in the ab plane": 5.9, "along c": 3.1}, "hole_density_of_states_mass_mₑ": 9.3, "effective_density_of_valence_states_at_300_K_per_cm3": 7.1e+20, "distance_to_the_next_valence_band_of_its_spin_eV": 0.08}, "ground_state": {"method": "r²SCAN", "program": "dft", "energy_above_hull_meV_per_atom": 56, "magnetic_order": "antiferromagnetic"}, "notes_on_the_results": {"notes": ["Electrons: 2.13 mₑ in the ab plane and 100 along c, with a harmonic mean of 3.17. Their density-of-states mass, with all bands and valleys, is 3.66 mₑ. At the edge's own wavevector, the next band of its spin lies 0.32 eV higher. Among the states within 0.1 eV of the edge, that vertical distance falls to about 0.27 eV.", "The gap of these bands, 0.85 eV, is well under HSE06's, 1.69, so their edges may be other states than the real ones, or have other shapes.", "The magnetic cell is twice as large as the crystal's primitive cell. That folds the bands, so the next band can be the same one, brought from another wavevector.", "The remaining notes are on the crystal's structure and ground state.", "The ground state's moments on plutonium are the spins alone, without the orbital moments that spin–orbit coupling brings. The real moments on plutonium, and their order, may be quite different, or they may vanish."], "on_the_method": {"known_error": "We have no test on magnets or on bands as narrow as its electrons' and holes', whose masses depend strongly on the functional, and whose real carriers often hop as small polarons."}}, "run_times": {"this_property": ["r²SCAN single point with band energies, 5 runs (20 atoms, 196 k-points, spin-polarised): from 93 s (bands at 24 k-points) to 6.0 min (bands at 320 k-points) on 16 vCPUs (Intel Xeon), summing to 19 min.", "BoltzTraP2, band interpolation and Boltzmann transport (20 atoms, 16 bands, 324 irreducible k-points): 8 s on 4 vCPUs (Intel Xeon).", "Together these used 5.0 vCPU-hours."]}}